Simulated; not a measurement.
{"formula": "NiPt3", "space_group": "C2/m", "property": "orbital make-up of the electronic states", "method": {"name": "r²SCAN, with Löwdin's projections of the states", "program": "our DFT code", "known_error": "In our tests on 61 crystals, our DFT code and VASP agreed within 0.05 eV on a centre and 1 point on a share nine times in ten, but another choice of orbitals often changes a share by 10 to 60% of itself, and typically moves a centre by 0.1 eV, or by 0.3 for an early metal's d and 0.7 for a metal's p."}, "notes": ["Our DFT code projects the states on free atoms' orbitals, made orthogonal by Löwdin's method, and our own script averages over energy, so counts and shares are approximate.", "A shell's centre is the mean energy of the middle 80% of its filled states, over all its element's atoms, and its marks are the means around their 10% and 90% points. Its count includes its share of the bonds, so a formally empty shell has one too.", "Energies are from the Fermi level, and states are counted down to −12 eV. A shell may have gaps between its marks, so its centre is a mean and needn't be a level. Weight in a distant band can pull a mark far out, and the centre too.", "Densities of states are of both spins, and are converged to about 5%, except beside narrow peaks and in dips. Those at the Fermi level are averaged over about 0.1 eV, so beside a steep edge they take in its tail.", "The rest of the states lies in shells that aren't named, such as most elements' outer s, or in no orbital, as between the atoms. Most metals' empty p shells aren't projected on, so their neighbours' counts and shares take in part of that weight.", "These states are calculated without spin–orbit coupling, which would split Pt 5d.", "The remaining notes are on the crystal's structure and ground state.", "r²SCAN can give a metal moments that are too large, or that the real one lacks, and can choose the wrong order."], "structure": {"cell": {"a": 9.074, "b": 2.738, "c": 4.728, "beta": 101.22}, "sites": [["Ni", "2a", 0, 0, 0], ["Pt", "2d", 0, 0.5, 0.5], ["Pt", "4i", 0.2587, 0, 0.7576]], "relaxed_in": "r²SCAN", "starting_structure": "a calculated one from the Alexandria database"}, "values": {"filled_shells": {"Ni 3d": {"electrons_per_atom": 8.6, "centre_eV": -2.28, "lower_mark_eV": -4.4, "upper_mark_eV": -0.7}, "Pt 5d": {"electrons_per_atom": 9.0, "centre_eV": -3.53, "lower_mark_eV": -6.2, "upper_mark_eV": -0.8}}, "states_at_the_fermi_level_per_eV_per_atom": 0.86, "mean_states_per_eV_per_atom_in_ranges_from_the_fermi_level": {"−1.5 to 0 eV": 1.36, "−0.3 to 0 eV": 0.96, "0 to 0.3 eV": 0.78, "0 to 1.5 eV": 0.61}, "shares_at_the_fermi_level_percent": {"Pt 5d": 75, "Ni 3d": 17, "the rest": 8}, "states_at_the_fermi_level_per_eV_per_atom_of_its_element": {"Ni 3d": 0.58, "Pt 5d": 0.86}}, "ground_state": {"method": "r²SCAN", "program": "our DFT code", "energy_above_hull_meV_per_atom": 22, "magnetic_order": "ferromagnetic"}, "notes_on_the_results": {"notes": ["Within 1.5 eV of the Fermi level the density of states, per eV and atom and averaged over about 0.1 eV, is highest (1.74) at −1.45 eV. Within 1.5 eV of the Fermi level it is lowest (0.29) at the upper end of that range.", "The remaining notes are on the crystal's structure and ground state.", "Another structure of this formula, one built by analogy with a form of CoPt₃, in space group R-3m, lies 19 meV per atom below the crystal."]}, "run_times": {"this_property": ["Our DFT code, r²SCAN single point with density of states (4 atoms, 1,352 k-points, 8,750-point k-mesh for the density of states, spin-polarised): 62 s on 16 vCPUs (AMD EPYC)."]}}